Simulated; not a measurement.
{"formula": "Sc6AuZn5", "space_group": "Cmmm", "property": "Mössbauer parameters", "of": {"nucleus": "197Au"}, "method": {"name": "r²SCAN", "program": "dft", "known_error": "Those of linear gold(I) were 11 to 38% too small, and those of square-planar gold(III) up to 1.9 mm/s off, most of all where the measured one is near zero."}, "notes": ["Spin–orbit coupling is left out, which can move the gradients at and beside Au. In our tests it moved some heavy elements' by next to nothing, and Bi's in Bi₂Se₃ by over half.", "The line was fitted to shifts from −1.47 to +2.45 mm/s, so one outside that range may be further off."], "values": {"sites": {"Au": {"isomer_shift_mm_per_s": null, "quadrupole_splitting_mm_per_s": 0.35, "Vzz_1e21_V_per_m2": 3.26, "asymmetry": 0.01, "Vzz_axis": "along b"}}}, "structure": {"cell": {"a": 4.729, "b": 14.184, "c": 6.654}, "sites": [["Sc", "4k", 0, 0, 0.2508], ["Sc", "8n", 0, 0.3331, 0.2516], ["Au", "2b", 0.5, 0, 0], ["Zn", "2c", 0.5, 0, 0.5], ["Zn", "4i", 0, 0.1712, 0], ["Zn", "4j", 0, 0.1673, 0.5]], "relaxed_in": "r²SCAN", "starting_structure": "a calculated one from the Alexandria database"}, "ground_state": {"method": "r²SCAN", "program": "dft", "energy_above_hull_meV_per_atom": 0, "magnetic_order": "none"}, "notes_on_the_results": {"notes": ["The parameters are for atoms at rest. Velocities are for the γ ray of 77.3 keV. The splitting has the sign of eQVzz, for the ground level's tabulated quadrupole moment Q of +547 mb (Stone, IAEA, INDC(NDS)-0833, 2021).", "At Au the isomer shift comes out as +5.82 mm/s.", "At Au, a coarser mesh of k-points changes the quadrupole splitting by 0.02 mm/s.", "By Löwdin's projections in the DFT code, Au's d orbitals hold 9.56 electrons, and dxy + dx²−y² − (dxz + dyz)/2 − dz² is −0.01, with z along the axis of Vzz. These counts move charge from anions to cations, so they compare only between sites with like neighbours, and to about 0.03 electron. A positive imbalance makes Vzz more positive, but uneven p orbitals, which aren't counted, often outweigh it.", "The isomer shift is against a source in Pt, from the density at the nucleus by a straight line that is fitted to the measured shifts of 12 sites. It misses those by nearly a fifth of their range, so the shift isn't given as a value."]}, "run_times": {"this_property": ["r²SCAN single point with electric field gradients (12 atoms, 900 k-points): 63 s on 4 vCPUs (Intel Xeon).", "r²SCAN single point with electric field gradients on a coarser k-mesh as a check (12 atoms, 384 k-points): 37 s on 4 vCPUs (Intel Xeon).", "r²SCAN single point (12 atoms, 384 k-points): 52 s on 4 vCPUs (AMD EPYC).", "Together these used 10 vCPU-minutes."]}}